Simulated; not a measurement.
{"formula": "Ba3SnTa2O9", "space_group": "P-3m1", "property": "elastic stiffness", "method": {"name": "r²SCAN, from the stresses under strains of about 1% with the atoms relaxed, at 0 K", "program": "dft", "known_error": "In our tests of r²SCAN on semiconductors and insulators without moments, the bulk modulus was typically 6% from the measured one (167 crystals), and the shear modulus 4%, mostly too high (57)."}, "notes": ["The constants are the independent ones, in Voigt's notation, with x along a and y in the plane of a and b.", "The first three moduli are a polycrystal's, as Hill's means of Reuss's and Voigt's bounds, and they give the sound speeds and the Debye temperature. The hydrostatic bulk modulus is a single crystal's, in the limit of zero pressure. The minimum conductivity is Cahill's estimate of what vibrations alone would carry in the same solid fully disordered, at high temperature, and isn't the crystal's.", "An elastically stable crystal can still have unstable vibrations.", "The values leave out spin–orbit coupling.", "The remaining notes are on the crystal's structure and ground state.", "The gap in r²SCAN is typically 20 to 30% too narrow, by our tests."], "values": {"bulk_modulus_GPa": 114, "shear_modulus_GPa": 45.5, "young_modulus_GPa": 121, "poisson_ratio": 0.32, "elastically_stable": true, "elastic_constants_GPa": {"C11": 201, "C12": 80.5, "C13": 83.4, "C33": 146, "C44": 37.2, "C14": -3.8}, "density_g_per_cm3": 7.43, "hydrostatic_bulk_modulus_GPa": 113, "bulk_modulus_bounds_GPa": [113, 116], "shear_modulus_bounds_GPa": [44.1, 46.9], "universal_anisotropy_index": 0.33, "bulk_over_shear_modulus": 2.52, "young_moduli_along_x_y_z_GPa": [145, 145, 96.4], "linear_compressibilities_along_x_y_z_per_TPa": [2.31, 2.31, 4.22], "longitudinal_sound_speed_km_per_s": 4.85, "transverse_sound_speed_km_per_s": 2.47, "mean_sound_speed_km_per_s": 2.77, "debye_temperature_K": 331, "minimum_lattice_thermal_conductivity_W_per_m_K": 0.88}, "structure": {"cell": {"a": 5.918, "c": 7.633}, "sites": [["Ba", "1a", 0, 0, 0], ["Ba", "2d", "1/3", "2/3", 0.3136], ["Sn", "1b", 0, 0, 0.5], ["Ta", "2d", "1/3", "2/3", 0.8376], ["O", "3e", 0.5, 0, 0], ["O", "6i", 0.1759, 0.8241, 0.704]], "relaxed_in": "r²SCAN", "starting_structure": "a calculated one from the Alexandria database"}, "ground_state": {"method": "r²SCAN", "program": "dft", "energy_above_hull_meV_per_atom": 119, "magnetic_order": "none"}, "run_times": {"this_property": ["r²SCAN relaxation in a fixed cell for the elastic constants, 5 runs (15 atoms, 100 k-points): from 7 s (3 steps) to 15 s (6 steps) on 16 vCPUs (AMD EPYC), summing to 66 s."]}}